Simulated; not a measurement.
{"material": "amorphous SiO₂/largely crystalline HfO₂ with an oxide layer of 75% La and 25% Ba", "family": "dipole layers between amorphous silica and largely crystalline hafnia", "design": {"dopant": "La", "codopant": "Ba", "share": 25}, "added_cations_1e14_per_cm2": {"Ba": 1.81, "La": 5.44}, "method": "Learned potentials made this structure. NEP89 quenched the two films, and PET-MAD relaxed them, and then, with every mass set to 25 u, melted the middle of the stack at 5000 K, held it at 3200 K for 4.5 ps, cooled it to 1400 K in 9 ps and then to 100 K, and relaxed it. r²SCAN at 500 eV (PAW, Γ point, dipole correction) then relaxed it for up to 12 steps, towards 0.12 eV/Å. Atoms tagged 0 stayed where the potentials put them, and those tagged 2 moved as one body. The undoped stacks' and crystalline oxides' values were calculated beforehand in the DFT code, with the same PAW files. A threshold shift is the vacuum step of a blank, which is the same stack with a layer of HfO₂, less this stack's.", "check_against_measurements": "This method missed its check: for six elements, differences between mean shifts were 0.32 V off, where 0.25 was allowed and predicting no change gives 0.44. That supports a large change's direction, and not its size. The other quantities are unchecked. No measured shift was compared for Ba.", "limits": "There is no silicon channel, gate metal or fixed charge, and the layer was put at the interface by hand. The potentials have no explicit long-range electrostatics. PET-MAD's energies favour large dipoles more than r²SCAN's do, so it probably exaggerates differences between layers. The slab's free faces can set its gap. The melt's height is fixed by an assumed volume for each oxide, which the added thickness mostly repeats.", "note": "This is one small glass. Its step scatters from glass to glass by 0.6 to 1.2 V, depending on the layer, so only the mean of many is a prediction. A state's shares are as the DFT code divides it among the atoms, and another division would give other shares.", "zero_of_the_shifts": "The blank only adds HfO₂ to HfO₂, which should shift nothing, yet its vacuum step lies 0.26 ± 0.05 V from that of the stack with no layer, for an unknown cause. So the zero of these shifts is unsure by about that much, and those from the blank were mostly more negative than the measured ones.", "threshold_shift_of_all_cells_V": {"mean": -0.888, "standard_error": 0.074, "cells": 128, "mean_from_the_stack_with_no_layer": -0.624}, "r2SCAN": {"vacuum_step_hafnia_less_silica_eV": 1.043, "slab_gap_eV": 2.685, "highest_filled_state_shares": {"Si": 0.0, "O": 0.94, "Hf": 0.04, "La": 0.01, "Ba": 0.0}, "lowest_empty_state_shares": {"Si": 0.12, "O": 0.47, "Hf": 0.0, "La": 0.4, "Ba": 0.0}, "threshold_shift_V": -2.551, "largest_force_left_eV_per_angstrom": 0.047, "dopants": {"Ba": {"effective_coordination_number": 7.75, "oxygen_bond_angstrom": 2.841, "share_of_its_oxygens_on_Si": 0.44, "share_of_its_oxygens_on_Hf": 0.62}, "La": {"effective_coordination_number": 4.61, "oxygen_bond_angstrom": 2.355, "share_of_its_oxygens_on_Si": 0.71, "share_of_its_oxygens_on_Hf": 0.29}}, "Si_O_Si_bridges": 40, "oxygens_on_one_Si": 16, "O_O_bonds": 0}, "structure_from_the_learned_potentials": {"cell_angstrom": [10.5, 10.5, 30.0], "elements": "Si O O O O O O Si O Si O O Si O Si Si O O O O O O O Si O Si Si Si O Si O O Si O Si O O O Si Si O O O O O O Si Si O O O O O O Si Si O O O O O Si Si O O O O Si O Si O Si O Hf Hf O Hf Hf Hf O O Hf Hf O O Hf Hf O Hf O O O O O O O Hf O Hf Hf O O O Hf O O O O O O Hf O O Hf O O O Hf O O O Hf O O O Hf O Hf O O O O O O O Hf Hf O Hf Hf O O O O O La O Ba O La O Ba O La O La La O La O O O O", "tags": "0001010101010001011001101010100111000001011010011110001100101100101111101222212122212212112121222111122122112211111112222221122111212121122121111111111111111111111", "positions_angstrom": [[4.192, 7.309, 6.468], [10.113, 2.678, 7.144], [5.676, 0.878, 5.346], [4.255, 3.762, 10.89], [7.445, 2.252, 6.852], [9.573, 10.075, 14.228], [2.158, 2.069, 6.623], [5.531, 10.107, 11.152], [2.629, 6.923, 6.24], [0.848, 4.116, 15.919], [1.363, 6.406, 8.569], [5.889, 9.596, 12.637], [7.486, 5.762, 8.802], [6.693, 7.176, 8.689], [5.198, 10.013, 6.165], [8.302, 0.262, 9.987], [8.448, 8.192, 6.602], [7.737, 5.109, 10.242], [1.056, 10.125, 12.417], [10.499, 6.681, 6.201], [5.989, 3.708, 5.478], [2.358, 2.304, 11.335], [1.155, 8.652, 10.229], [3.377, 1.341, 7.418], [6.813, 8.164, 14.526], [1.363, 6.176, 6.941], [5.502, 9.096, 14.208], [5.959, 2.256, 6.228], [9.542, 7.049, 15.004], [1.162, 3.162, 7.304], [6.44, 9.789, 7.186], [10.354, 1.853, 13.246], [1.245, 6.98, 10.128], [9.356, 10.13, 11.09], [8.837, 1.728, 7.449], [5.156, 6.067, 6.109], [8.263, 9.516, 9.005], [6.666, 4.734, 7.848], [5.213, 7.354, 9.306], [0.406, 0.381, 13.751], [4.788, 8.552, 5.562], [4.441, 0.832, 11.112], [4.896, 6.045, 10.119], [4.737, 2.256, 7.328], [6.878, 0.438, 10.674], [1.644, 3.34, 8.86], [6.424, 5.077, 6.254], [9.287, 2.966, 13.801], [4.159, 7.402, 16.945], [4.304, 2.774, 17.245], [5.275, 10.362, 15.198], [8.926, 6.031, 8.119], [8.643, 1.626, 9.056], [3.774, 10.405, 6.834], [3.991, 2.31, 11.719], [0.447, 7.043, 15.848], [4.245, 7.67, 8.066], [7.83, 5.786, 5.754], [5.212, 8.777, 10.218], [1.404, 4.589, 6.618], [3.789, 9.859, 18.295], [0.507, 10.014, 10.913], [8.938, 6.659, 6.608], [8.978, 0.225, 6.836], [1.779, 7.304, 15.002], [2.813, 1.052, 8.916], [2.453, 6.114, 10.875], [1.89, 1.943, 9.84], [0.652, 0.911, 10.041], [3.896, 5.372, 11.208], [10.397, 6.473, 10.844], [8.029, 9.513, 7.394], [0.845, 3.033, 17.13], [9.509, 1.426, 24.227], [4.261, 9.259, 23.126], [0.762, 7.82, 24.651], [6.01, 1.424, 24.228], [0.814, 3.333, 19.129], [9.509, 6.675, 24.226], [4.228, 9.469, 20.954], [2.511, 8.142, 22.834], [7.759, 9.262, 23.129], [2.511, 6.672, 24.223], [2.494, 7.647, 19.237], [0.757, 5.379, 24.593], [0.76, 4.008, 23.125], [9.495, 5.634, 20.538], [7.755, 5.382, 24.6], [2.714, 0.062, 19.852], [0.723, 9.665, 20.872], [7.761, 2.574, 24.653], [9.216, 9.536, 18.954], [6.01, 2.894, 22.838], [1.318, 10.139, 18.458], [7.761, 7.823, 24.654], [4.26, 7.82, 24.652], [7.759, 4.012, 23.128], [9.354, 6.981, 18.867], [7.761, 8.075, 19.472], [5.936, 0.071, 20.539], [7.788, 9.425, 21.067], [2.51, 2.892, 22.832], [4.258, 2.571, 24.652], [4.534, 8.003, 18.759], [7.755, 0.132, 24.602], [9.498, 0.173, 22.642], [2.502, 4.624, 19.0], [9.051, 4.058, 12.586], [0.763, 2.57, 24.651], [2.506, 0.168, 22.641], [2.545, 5.938, 20.539], [6.013, 4.597, 14.989], [0.66, 6.826, 20.651], [4.077, 3.149, 19.129], [2.261, 2.028, 19.618], [6.219, 9.317, 18.981], [7.568, 1.338, 20.376], [0.761, 9.258, 23.125], [9.509, 8.146, 22.838], [6.005, 0.171, 22.642], [0.757, 0.129, 24.595], [4.26, 4.009, 23.125], [2.507, 5.418, 22.64], [4.645, 1.409, 19.954], [7.746, 6.719, 20.937], [6.01, 6.672, 24.227], [6.004, 5.421, 22.64], [6.059, 5.464, 20.496], [9.902, 1.844, 19.457], [9.404, 4.339, 18.913], [4.261, 0.129, 24.598], [7.68, 2.357, 17.356], [6.011, 8.145, 22.838], [4.269, 4.28, 20.981], [9.498, 5.422, 22.641], [7.903, 2.932, 19.227], [9.427, 0.235, 20.545], [9.51, 2.896, 22.838], [2.51, 1.423, 24.225], [0.561, 8.3, 19.048], [4.26, 5.378, 24.596], [4.444, 6.732, 20.447], [7.818, 4.191, 20.997], [0.676, 4.276, 20.964], [4.416, 5.602, 12.687], [2.9, 9.34, 16.08], [6.388, 6.724, 18.731], [9.926, 0.66, 16.868], [4.14, 8.26, 14.233], [6.426, 4.15, 12.913], [6.074, 3.954, 19.086], [7.969, 5.498, 16.67], [7.801, 2.467, 14.146], [9.839, 4.372, 10.566], [0.406, 5.566, 16.598], [8.667, 8.286, 13.37], [5.838, 2.104, 15.812], [1.429, 0.405, 14.966], [3.814, 5.955, 15.047], [2.165, 4.3, 15.071], [9.962, 3.711, 15.077], [4.704, 2.509, 13.121], [0.48, 8.204, 16.984]]}, "structure_after_r2SCAN": {"cell_angstrom": [10.5, 10.5, 30.0], "elements": "Si O O O O O O Si O Si O O Si O Si Si O O O O O O O Si O Si Si Si O Si O O Si O Si O O O Si Si O O O O O O Si Si O O O O O O Si Si O O O O O Si Si O O O O Si O Si O Si O Hf Hf O Hf Hf Hf O O Hf Hf O O Hf Hf O Hf O O O O O O O Hf O Hf Hf O O O Hf O O O O O O Hf O O Hf O O O Hf O O O Hf O O O Hf O Hf O O O O O O O Hf Hf O Hf Hf O O O O O La O Ba O La O Ba O La O La La O La O O O O", "tags": "0001010101010001011001101010100111000001011010011110001100101100101111101222212122212212112121222111122122112211111112222221122111212121122121111111111111111111111", "positions_angstrom": [[4.192, 7.309, 6.468], [10.113, 2.678, 7.144], [5.676, 0.878, 5.346], [4.176, 3.736, 10.828], [7.445, 2.252, 6.852], [9.525, 10.107, 14.101], [2.158, 2.069, 6.623], [5.505, 10.111, 11.149], [2.629, 6.923, 6.24], [0.694, 4.052, 15.764], [1.363, 6.406, 8.569], [5.842, 9.594, 12.631], [7.486, 5.762, 8.802], [6.693, 7.176, 8.689], [5.198, 10.013, 6.165], [8.293, 0.265, 9.99], [8.448, 8.192, 6.602], [7.731, 5.111, 10.237], [1.074, 10.177, 12.348], [10.499, 6.681, 6.201], [5.989, 3.708, 5.478], [2.297, 2.264, 11.321], [1.154, 8.668, 10.177], [3.377, 1.341, 7.418], [6.684, 8.242, 14.597], [1.363, 6.176, 6.941], [5.349, 9.097, 14.196], [5.959, 2.256, 6.228], [9.404, 7.008, 14.784], [1.162, 3.162, 7.304], [6.44, 9.789, 7.186], [10.242, 1.867, 13.043], [1.224, 6.999, 10.116], [9.353, 10.127, 11.07], [8.837, 1.728, 7.449], [5.156, 6.067, 6.109], [8.263, 9.516, 9.005], [6.666, 4.734, 7.848], [5.213, 7.354, 9.306], [0.346, 0.436, 13.642], [4.788, 8.552, 5.562], [4.416, 0.831, 11.068], [4.861, 6.025, 10.068], [4.737, 2.256, 7.328], [6.862, 0.427, 10.662], [1.644, 3.34, 8.86], [6.424, 5.077, 6.254], [9.137, 2.889, 13.703], [3.954, 7.358, 16.807], [4.1, 2.876, 17.077], [5.04, 10.375, 15.133], [8.926, 6.031, 8.119], [8.643, 1.626, 9.056], [3.774, 10.405, 6.834], [3.928, 2.296, 11.687], [0.292, 6.998, 15.656], [4.245, 7.67, 8.066], [7.83, 5.786, 5.754], [5.218, 8.77, 10.211], [1.404, 4.589, 6.618], [3.598, 9.813, 18.125], [0.498, 10.016, 10.87], [8.938, 6.659, 6.608], [8.978, 0.225, 6.836], [1.635, 7.265, 14.832], [2.813, 1.052, 8.916], [2.407, 6.095, 10.843], [1.855, 1.928, 9.82], [0.619, 0.892, 9.955], [3.849, 5.351, 11.151], [10.36, 6.521, 10.803], [8.029, 9.513, 7.394], [0.734, 2.999, 16.992], [9.316, 1.405, 24.05], [4.069, 9.238, 22.949], [0.57, 7.799, 24.474], [5.817, 1.403, 24.051], [0.633, 3.3, 18.98], [9.316, 6.654, 24.049], [4.034, 9.439, 20.765], [2.318, 8.122, 22.657], [7.566, 9.241, 22.952], [2.318, 6.651, 24.046], [2.296, 7.615, 19.064], [0.564, 5.359, 24.416], [0.568, 3.988, 22.948], [9.305, 5.613, 20.369], [7.562, 5.361, 24.423], [2.512, 0.031, 19.683], [0.543, 9.656, 20.674], [7.568, 2.553, 24.476], [9.027, 9.513, 18.779], [5.818, 2.874, 22.661], [1.135, 10.106, 18.255], [7.569, 7.803, 24.477], [4.067, 7.8, 24.475], [7.566, 3.991, 22.95], [9.155, 6.949, 18.682], [7.569, 8.052, 19.302], [5.742, 0.048, 20.368], [7.597, 9.398, 20.888], [2.318, 2.871, 22.656], [4.065, 2.55, 24.475], [4.348, 7.973, 18.612], [7.563, 0.112, 24.425], [9.306, 0.152, 22.465], [2.304, 4.604, 18.842], [8.922, 4.081, 12.579], [0.57, 2.55, 24.474], [2.313, 0.147, 22.464], [2.339, 5.916, 20.374], [5.926, 4.598, 14.888], [0.454, 6.817, 20.479], [3.884, 3.134, 18.984], [2.074, 1.996, 19.452], [6.028, 9.291, 18.816], [7.374, 1.303, 20.192], [0.568, 9.238, 22.948], [9.316, 8.126, 22.661], [5.813, 0.151, 22.465], [0.564, 0.109, 24.418], [4.067, 3.989, 22.948], [2.314, 5.397, 22.463], [4.454, 1.365, 19.74], [7.556, 6.701, 20.766], [5.818, 6.652, 24.05], [5.812, 5.4, 22.463], [5.865, 5.444, 20.328], [9.71, 1.82, 19.303], [9.223, 4.313, 18.738], [4.068, 0.109, 24.42], [7.497, 2.347, 17.196], [5.818, 8.124, 22.661], [4.078, 4.253, 20.803], [9.305, 5.401, 22.464], [7.72, 2.911, 19.078], [9.223, 0.206, 20.377], [9.317, 2.876, 22.661], [2.318, 1.402, 24.048], [0.368, 8.269, 18.87], [4.067, 5.358, 24.419], [4.246, 6.7, 20.286], [7.638, 4.169, 20.821], [0.49, 4.266, 20.791], [4.375, 5.596, 12.616], [2.682, 9.328, 15.974], [6.194, 6.694, 18.57], [9.739, 0.654, 16.74], [4.021, 8.221, 14.119], [6.348, 4.151, 12.847], [5.894, 3.926, 18.935], [7.841, 5.485, 16.576], [7.653, 2.348, 13.952], [9.855, 4.393, 10.656], [0.244, 5.519, 16.399], [8.448, 8.37, 13.309], [5.644, 2.114, 15.711], [1.33, 0.531, 14.873], [3.642, 5.915, 14.963], [1.954, 4.252, 14.833], [9.774, 3.565, 15.02], [4.609, 2.503, 13.092], [0.293, 8.156, 16.796]]}, "run_times": ["melt and quench of 2 cells with the learned potential PET-MAD, 64 runs (163 atoms): 2,052 to 6,384 s each on 4 vCPUs (AMD EPYC, Intel Xeon).", "r²SCAN relaxation, 128 runs (163 atoms): 150 to 1,364 s each on 16 vCPUs (AMD EPYC, Intel Xeon).", "HSE06 single point, 4 runs (163 atoms): 572 to 714 s each on 16 vCPUs (AMD EPYC)."]}